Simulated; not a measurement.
{"material": "amorphous Si₆₃B₁₉P₁₀La₈ oxide", "nominal_atomic_percent": {"B": 6.52, "La": 2.74, "O": 65.69, "P": 3.43, "Si": 21.61}, "how_its_cells_were_made": "The learned potential PET-MAD-S 1.6 cooled 6 melts of about 98 atoms (starting temperature 4000 to 4400 K) at 110 to 120 K/ps, with its pressure corrected to DFT's, to 45% of their starting temperature, and then to 300 K in a few ps. VASP, in r²SCAN+rVV10 without spin, then relaxed each glass's atoms and volume at 0 K. Springs kept the hot anions from pairing. So fast a quench leaves more disorder than a real glass has, and the composition may really crystallise or unmix.", "cell": "Number 3 of 6. One cell's values scatter about the glass's.", "atoms_in_the_cell": {"B": 6, "La": 3, "O": 63, "P": 3, "Si": 21}, "structure": {"method": "A learned potential's quench, last relaxed in r²SCAN+rVV10 by our DFT code.", "cubic_cell_side_angstrom": 11.227, "positions_angstrom": {"B": [[5.23, 5.15, 5.6], [6.32, 8.17, 3.67], [1.93, 10.07, 11.14], [2.55, 7.67, 2.85], [4.23, 1.9, 0.58], [8.9, 9.16, 9.0]], "La": [[9.33, 9.89, 3.28], [1.06, 1.56, 1.99], [3.66, 4.62, 2.41]], "O": [[2.36, 4.69, 7.57], [7.83, 2.48, 1.86], [7.29, 11.13, 1.88], [9.16, 7.13, 3.52], [10.51, 7.37, 10.78], [4.87, 10.8, 2.89], [9.2, 2.77, 9.43], [11.12, 5.5, 3.55], [7.9, 6.66, 7.5], [6.53, 2.62, 9.65], [4.47, 7.57, 10.63], [10.78, 1.14, 4.85], [10.01, 9.58, 9.72], [5.56, 9.54, 0.68], [1.94, 7.51, 4.08], [1.69, 2.43, 8.87], [8.54, 2.53, 4.46], [10.99, 4.19, 8.01], [8.47, 0.22, 5.79], [10.97, 7.3, 5.49], [4.55, 3.48, 8.17], [8.08, 4.78, 2.97], [0.14, 9.5, 4.11], [3.53, 2.31, 1.63], [3.18, 9.83, 10.65], [9.7, 2.2, 6.91], [7.82, 0.79, 8.35], [8.09, 8.21, 9.56], [3.62, 10.12, 7.44], [8.31, 6.68, 1.09], [1.63, 0.34, 6.36], [0.98, 9.08, 10.74], [9.21, 5.41, 5.49], [5.02, 8.39, 4.07], [1.59, 11.11, 0.63], [4.85, 0.92, 8.51], [8.76, 5.71, 9.95], [10.11, 9.32, 1.04], [3.01, 8.95, 2.54], [4.52, 4.78, 4.58], [4.61, 5.57, 6.87], [3.33, 10.27, 4.86], [6.61, 5.21, 5.66], [6.53, 6.9, 3.06], [1.6, 8.92, 6.31], [3.86, 5.66, 9.25], [7.3, 9.05, 3.82], [5.0, 5.26, 0.27], [2.75, 6.63, 2.04], [6.25, 6.25, 9.5], [10.44, 5.19, 0.89], [10.24, 3.29, 2.61], [8.21, 0.94, 10.94], [1.95, 1.64, 4.02], [6.24, 10.51, 6.97], [1.1, 2.89, 6.2], [1.37, 4.0, 1.92], [5.4, 9.66, 9.29], [8.24, 4.17, 7.53], [9.75, 0.67, 1.97], [4.08, 2.53, 10.58], [5.2, 0.9, 0.6], [8.68, 9.67, 7.77]], "P": [[3.81, 4.81, 7.92], [4.94, 6.15, 10.33], [10.69, 8.9, 10.97]], "Si": [[5.71, 10.92, 1.54], [5.01, 10.62, 8.03], [7.93, 1.79, 9.61], [10.15, 6.32, 4.55], [9.59, 3.4, 7.99], [2.53, 10.24, 6.25], [9.37, 1.57, 5.49], [1.21, 3.38, 7.77], [9.5, 6.2, 0.1], [4.98, 2.32, 9.28], [1.12, 1.51, 5.37], [4.63, 9.2, 10.64], [8.65, 3.26, 3.01], [11.17, 4.59, 2.22], [7.77, 6.69, 9.1], [0.88, 8.37, 4.96], [4.05, 9.61, 3.6], [8.34, 1.02, 1.31], [7.8, 10.91, 7.19], [7.96, 5.37, 6.5], [7.98, 6.36, 2.66]]}}, "density": {"method": "The volume that VASP's r²SCAN+rVV10 gave after the learned potential's quench.", "known_error": "It was 4% from the measured density (root mean square) in 45 oxide glasses and dense films.", "g_per_cm3": 2.55}, "thermal_conductivity": {"method": "Calculated by the harmonic theory of Allen and Feldman, in r²SCAN+rVV10 without spin, by our plane-wave PAW DFT code. That relaxed the cell's atoms again at its volume, to 0.003 eV/Å, and found its force constants by perturbation theory, at 500 eV and Γ. They were interpolated to 4×4×4 wavevectors, with the long-ranged forces of the Born charges. A mode's diffusivity sums its couplings to the others by the heat flux, and we gave that sum's delta function a Gaussian's standard deviation of 1.6 meV, which is four spacings of the lower half of the modes. The modes have Bose–Einstein statistics, and the structure is frozen at every temperature. Anharmonicity, the long free paths of sound waves, any electrons' heat and a film's interfaces are left out.", "known_error": "It usually reads low, and it failed its check on films. For about 55 bulk oxide glasses at room temperature, it gave a median 0.8 of the measured value, and 0.65 to 1.1 for eight in ten. About a quarter of those were measured as diffusivities, which we multiplied by our own heat capacities. For 19 oxide and nitride films the median was 0.8 too, but that range was 0.5 to 1.6, and it predicted the changes between one laboratory's films no better than assuming none. In–Zn and In–Ga–Zn oxides read 0.45 to 0.75, and no oxide of Hf or Zr could be checked. Other temperatures are nearly unchecked, and the cold values can be much lower still, as Si₃N₄'s was at 100 K.", "cautions": ["Some of these results are doubtful; see the notes after them."], "at_300_k_w_per_m_k": 0.711, "along_x_y_and_z_at_300_k_w_per_m_k": [0.722, 0.721, 0.69], "by_temperature_w_per_m_k": {"100 K": 0.376, "150 K": 0.505, "200 K": 0.595, "250 K": 0.661, "300 K": 0.711, "400 K": 0.783, "500 K": 0.83, "600 K": 0.862}, "notes_on_the_results": {"cautions": ["In this cell, some interpolated modes away from Γ are imaginary, and are left out."]}}, "dielectric_response": {"method": "Perturbation theory in r²SCAN+rVV10 by our DFT code, on a shifted 2×2×2 mesh, with the ions' part from the harmonic modes at Γ. One soft mode can dominate that part in a cell.", "known_error": "These weren't themselves checked against measurements. In 356 oxide cells both constants were a median 2% above those of a method in VASP, whose static constant erred by about 25% against measured oxides. That one was 1.6 to 1.8 times too high for five of nine films with much La or Zr, and only 0.4 to 0.6 of the four highest measured constants, those of Nb₂O₅, SrTa₂O₆, LaLuO₃ and a bismuth borate.", "electronic_dielectric_constant": 2.3, "static_dielectric_constant": 5.42, "mean_born_charges_e": {"B": 2.32, "La": 3.85, "O": -1.66, "P": 3.74, "Si": 3.24}}, "run_times": ["r²SCAN+rVV10 relaxation, perturbation theory with a field and Allen–Feldman sums in our DFT code (96 atoms): 385 s on 16 vCPUs (AMD EPYC)."]}